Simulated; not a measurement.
{"formula": "Sr3PtSn2", "space_group": "Pnma", "property": "relaxed structure and formation energy", "method": {"name": "r²SCAN", "program": "our DFT code", "known_error": "On alloys and other crystals with few anions or none in our tests, it missed measured formation enthalpies by 0.05 eV per atom and volumes by 1.5% on average. Its competing phases and elements may have used any of our builds. Put on one zero, their energies agreed within 0.13 meV per atom in nine of ten, but about one magnetic run in fifty ended in another state."}, "notes": ["A learned potential took the relaxation's first steps, and DFT finished it. No distortion of lower symmetry was looked for, except any that an order of spins or orbitals brings, so the crystal may be unstable against one.", "The values with spin–orbit coupling rest on a further run, with no atom moved. All the others leave it out. In our tests on six compounds, our DFT code and VASP differed by 0.01 eV per atom on average in the coupling's effect on the formation energy.", "The hull is built from a list of measured and predicted phases of these elements, in the same method. Most of those were relaxed by a learned potential and then loosely by DFT, which in a few left the potential's cell as it was.", "In our tests the cohesive energies of 22 transition metals missed by 0.4 eV per atom on average, and a compound carries its elements' errors in proportion.", "The states at the Fermi level are averaged over about 0.1 eV.", "A label such as Sr1 counts that element's sites, in the structure's order.", "The formation energy is relative to fcc Sr (ferromagnetic in r²SCAN, unlike the real metal; the moments lower that metal by about 8 meV per Sr atom), fcc Pt and grey Sn.", "Our list of phases has no other structure of this formula, so none was compared.", "r²SCAN puts grey tin, the reference for Sn, about 0.1 eV per atom too far below white tin, the metal (against the real difference in Mehl et al., arXiv:2010.07168). So a metal's formation energy can be about 0.1 eV too high for each Sn atom, as our fit to measured intermetallics also finds, with a wide scatter. That changes its energy above the hull only where elemental Sn is a competing phase."], "structure": {"cell": {"a": 13.022, "b": 4.714, "c": 12.882}, "sites": [["Sr", "4c", 0.0613, 0.25, 0.1194], ["Sr", "4c", 0.2155, 0.25, 0.7979], ["Sr", "4c", 0.3905, 0.25, 0.0504], ["Pt", "4c", 0.1223, 0.25, 0.3643], ["Sn", "4c", 0.2919, 0.25, 0.4893], ["Sn", "4c", 0.4701, 0.25, 0.8037]], "relaxed_in": "r²SCAN", "before_relaxation": {"source": "a calculated one from the Alexandria database", "space_group": "Pnma", "cell": {"a": 13.14, "b": 4.651, "c": 13.041}, "sites": [["Sr", "4c", 0.0581, 0.25, 0.1211], ["Sr", "4c", 0.2188, 0.25, 0.7967], ["Sr", "4c", 0.3895, 0.25, 0.0501], ["Pt", "4c", 0.1248, 0.25, 0.3678], ["Sn", "4c", 0.2959, 0.25, 0.4913], ["Sn", "4c", 0.4743, 0.25, 0.8052]]}}, "values": {"formation_energy_eV_per_atom": -0.801, "energy_above_hull_meV_per_atom": 60, "cohesive_energy_eV_per_atom": 3.73, "band_gap_eV": 0.0, "states_at_fermi_level_per_eV_per_atom": 0.73, "unenhanced_sommerfeld_coefficient_mJ_per_K2_per_mol_of_atoms": 1.72, "density_g_per_cm3": 5.84, "volume_Å3_per_atom": 32.95, "magnetic_order": "none", "formation_energy_with_spin_orbit_eV_per_atom": -0.79, "band_gap_with_spin_orbit_eV": 0.0, "states_at_fermi_level_with_spin_orbit_per_eV_per_atom": 0.74, "dimensions_of_bonding": 3, "is_polar": false, "nearest_neighbours_Å": {"Pt–Sn": 2.73, "Sr–Pt": 3.21}, "neighbours": {"Sr1": "1 Pt at 3.25 Å, 5 Sn (2 at 3.37, 2 at 3.47 and 1 at 3.78 Å) and 2 Sr at 4.19 Å", "Sr2": "2 Pt at 3.28 Å, 5 Sn (4 at 3.32 to 3.45 and 1 at 4.10 Å) and 3 Sr (1 at 3.97 and 2 at 4.20 Å)", "Sr3": "3 Pt (1 at 3.21 and 2 at 3.37 Å), 5 Sn (1 at 3.34, 2 at 3.44 and 2 at 3.52 Å) and 5 Sr (2 at 3.92, 1 at 3.97 and 2 at 4.20 Å)", "Pt": "3 Sn (1 at 2.73 and 2 at 2.76 Å) and 6 Sr at 3.21 to 3.37 Å", "Sn1": "1 Pt at 2.73 Å and 8 Sr at 3.41 to 4.10 Å", "Sn2": "2 Pt at 2.76 Å (117° apart) and 7 Sr at 3.32 to 3.52 Å"}, "lowest_mixture_of_other_formulas": [{"formula": "Sr3Pt2Sn2", "space_group": "Pbcm", "share_of_atoms": 0.583, "formation_energy_eV_per_atom": -0.925, "structure_is_from": "Alexandria"}, {"formula": "Sr2Sn", "space_group": "Pnma", "share_of_atoms": 0.25, "formation_energy_eV_per_atom": -0.753, "structure_is_from": "the Materials Project"}, {"formula": "SrSn", "space_group": "Cmcm", "share_of_atoms": 0.167, "formation_energy_eV_per_atom": -0.795, "structure_is_from": "the Materials Project"}], "energy_above_that_mixture_meV_per_atom": 60}, "notes_on_the_results": {"notes": ["No moments survive from a start with parallel spins."]}, "run_times": {"relaxation_and_ground_state": ["The learned potential PET-MAD, first guess at the structure, which DFT may not use (24 atoms): 11 s on 4 vCPUs (Intel Xeon).", "Our DFT code, r²SCAN single point, 2 runs (24 atoms): 63 s (40 k-points, light settings) and 2.7 min (12 k-points, spin-polarised) on 4 vCPUs (Intel Xeon).", "Our DFT code, r²SCAN single point, 2 runs (24 atoms): 25 s (40 k-points, spin-polarised, light settings) and 40 s (126 k-points) on 16 vCPUs (Intel Xeon).", "Our DFT code, r²SCAN relaxation (24 atoms, 48 k-points, 7 steps): 56 s on 16 vCPUs (Intel Xeon).", "Our DFT code, r²SCAN single point with band energies (24 atoms, 81 k-points, bands at 87 k-points): 64 s on 16 vCPUs (Intel Xeon).", "Our DFT code, r²SCAN single point with density of states (24 atoms, 32 k-points, 256-point k-mesh for the density of states): 42 s on 16 vCPUs (Intel Xeon).", "Our DFT code, r²SCAN+SOC single point with density of states (24 atoms, 32 k-points, 256-point k-mesh for the density of states): 2.0 min on 16 vCPUs (Intel Xeon).", "Together these used 1.8 vCPU-hours."]}}